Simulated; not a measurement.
{"formula": "CaYCuTeSe2", "space_group": "Cmcm", "property": "effective masses", "method": {"name": "r²SCAN+rVV10 without spin–orbit coupling or phonons, as the bare bands' conductivity masses, averaged over each edge's carriers at 300 K", "program": "The DFT code and BoltzTraP2 26.3.1", "known_error": "In our tests against HSE06 with spin–orbit coupling, r²SCAN's mean masses were 8% off for the electrons of 12 semiconductors and 13% off for the holes of nine, which were mostly too light."}, "notes": ["A carrier's mass is the harmonic mean over directions.", "The distance to the next band is the least at one k-point, among the states within 0.1 eV of the edge.", "Spin–orbit coupling on its heavy atoms can change the masses markedly.", "Values are capped at 50 mₑ. A heavier mass is only rough, and the interpolation's noise can make it far too light.", "Coordinates of k are in the reciprocal axes of the conventional cell.", "The remaining notes are on the crystal's structure and ground state.", "r²SCAN+rVV10 puts Cu's and Ag's filled d levels too high, so such a compound's gap is typically 0.6 to 1.1 eV too narrow, and can close."], "caution": "Some of these results are doubtful; see the notes after them.", "values": {"electron_mass_mₑ": 0.7, "electron_masses_by_direction_mₑ": {"along a": 0.34, "along c": 1.2, "along b": 2.0}, "electron_density_of_states_mass_mₑ": 1.1, "effective_density_of_conduction_states_at_300_K_per_cm3": 3e+19, "conduction_bottom_at": "zone-boundary point k = (0, 1, 0)", "distance_to_the_next_conduction_band_eV": 0.19, "hole_mass_mₑ": 0.55, "hole_masses_by_direction_mₑ": {"along a": 0.22, "along c": 1.1, "along b": "over 50"}, "hole_density_of_states_mass_mₑ": 1.6, "effective_density_of_valence_states_at_300_K_per_cm3": 5e+19, "valence_top_at": "zone-boundary point k = (0, 1, 0)", "distance_to_the_next_valence_band_eV": 0.09}, "structure": {"cell": {"a": 4.034, "b": 13.549, "c": 11.07}, "sites": [["Ca", "4c", 0, 0.2187, 0.25], ["Y", "4a", 0, 0, 0], ["Cu", "4c", 0, 0.5242, 0.25], ["Te", "4c", 0, 0.9013, 0.25], ["Se", "8f", 0, 0.3648, 0.5766]], "relaxed_in": "r²SCAN+rVV10", "starting_structure": "a calculated one from the Open Quantum Materials Database"}, "ground_state": {"method": "r²SCAN+rVV10", "program": "dft", "energy_above_hull_meV_per_atom": 41, "magnetic_order": "none"}, "notes_on_the_results": {"notes": ["Holes, whose edge lies at the zone-boundary point k = (0, 1, 0): 0.22 mₑ along a, 1.09 along c and 51 along b, with a harmonic mean of 0.55. Their density-of-states mass, with all bands and valleys, is 1.58 mₑ. At the edge's own wavevector, the next band lies 0.29 eV lower. Among the states within 0.1 eV of the edge, that vertical distance falls to about 0.09 eV.", "With spin–orbit coupling the valence top is at Γ, so the holes' masses may differ from these."]}, "run_times": {"this_property": ["r²SCAN+rVV10 single point with band energies, 6 runs (12 atoms, 96 k-points): from 11 s (bands at 42 k-points) to 46 s (bands at 320 k-points) on 16 vCPUs (AMD EPYC), summing to 2.6 min.", "r²SCAN+rVV10 single point with band energies (12 atoms, 96 k-points, bands at 1 k-point): 21 s on 4 vCPUs (AMD EPYC).", "BoltzTraP2, band interpolation and Boltzmann transport (12 atoms, 5 bands, 620 irreducible k-points): 13 s on 4 vCPUs (Intel Xeon).", "Together these used 44 vCPU-minutes."]}}